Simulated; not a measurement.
{"formula": "AgPdSbS3", "space_group": "P2_12_12_1", "property": "orbital make-up of the electronic states", "method": {"name": "r²SCAN, with Löwdin's projections of the states", "program": "our DFT code", "known_error": "In our tests on 61 crystals, our DFT code and VASP agreed within 0.05 eV on a centre and 1 point on a share nine times in ten, but another choice of orbitals often changes a share by 10 to 60% of itself, and typically moves a centre by 0.1 eV, or by 0.3 for an early metal's d and 0.7 for a metal's p."}, "notes": ["Our DFT code projects the states on free atoms' orbitals, made orthogonal by Löwdin's method, and our own script averages over energy, so counts and shares are approximate.", "A shell's centre is the mean energy of the middle 80% of its filled states, over all its element's atoms, and its marks are the means around their 10% and 90% points. Its count includes its share of the bonds, so a formally empty shell has one too.", "Energies are from the valence-band top, and states are counted down to −12 eV, or −17 for Sb 5s, Sb 5p and S 3p. A shell may have gaps between its marks, so its centre is a mean and needn't be a level. Weight in a distant band can pull a mark far out, and the centre too.", "The shares of the highest filled and the lowest empty state are means over any states that are degenerate with them. Those within 0.3 eV can differ, since a flatter band nearby can outweigh that state.", "The rest of the states lies in shells that aren't named, such as most elements' outer s, or in no orbital, as between the atoms. Most metals' empty p shells aren't projected on, so their neighbours' counts and shares take in part of that weight.", "These states are calculated without spin–orbit coupling, which would split Sb 5p.", "The remaining notes are on the crystal's structure and ground state.", "r²SCAN puts Cu's and Ag's filled d levels too high, so such a compound's gap is typically 0.6 to 1.1 eV too narrow, and can close."], "structure": {"cell": {"a": 5.097, "b": 7.929, "c": 13.445}, "sites": [["Ag", "4a", 0.047, 0.1268, 0.4349], ["Pd", "4a", 0.014, 0.6169, 0.7475], ["Sb", "4a", -0.0059, 0.1443, 0.127], ["S", "4a", 0.17, 0.1322, 0.9136], ["S", "4a", 0.2252, 0.3624, 0.7121], ["S", "4a", 0.2077, 0.6024, 0.9054]], "relaxed_in": "r²SCAN", "starting_structure": "a calculated one from the Open Quantum Materials Database"}, "values": {"filled_shells": {"Ag 4d": {"electrons_per_atom": 9.8, "centre_eV": -3.31, "lower_mark_eV": -4.7, "upper_mark_eV": -1.4}, "Pd 4d": {"electrons_per_atom": 8.9, "centre_eV": -2.67, "lower_mark_eV": -5.2, "upper_mark_eV": -1.0}, "Sb 5s": {"electrons_per_atom": 1.8, "centre_eV": -8.54, "lower_mark_eV": -14.0, "upper_mark_eV": -2.3}, "Sb 5p": {"electrons_per_atom": 2.4, "centre_eV": null, "lower_mark_eV": null, "upper_mark_eV": -1.1}, "S 3p": {"electrons_per_atom": 4.6, "centre_eV": -3.33, "lower_mark_eV": -5.8, "upper_mark_eV": -0.7}}, "shares_within_0.3_eV_of_the_valence_band_top_percent": {"S 3p": 57, "Pd 4d": 17, "Ag 4d": 16, "Sb 5p": 3, "Sb 5s": 2, "the rest": 4}, "shares_within_0.3_eV_of_the_conduction_band_bottom_percent": {"S 3p": 39, "Pd 4d": 28, "Sb 5p": 15, "Ag 4d": 3, "the rest": 15}, "shares_of_the_highest_filled_state_percent": {"S 3p": 58, "Pd 4d": 17, "Ag 4d": 14, "Sb 5s": 4, "Sb 5p": 2, "the rest": 4}, "shares_of_the_lowest_empty_state_percent": {"S 3p": 31, "Pd 4d": 28, "Sb 5p": 19, "Ag 4d": 3, "the rest": 19}}, "ground_state": {"method": "r²SCAN", "program": "our DFT code", "energy_above_hull_meV_per_atom": 1, "magnetic_order": "none"}, "notes_on_the_results": {"notes": ["Part of Sb 5p lies far down, among the s bands, which pull its lower mark down to −11.5 eV, and can pull its centre too, which comes out at −4.20 eV, so neither is given as a value."]}, "run_times": {"this_property": ["Our DFT code, r²SCAN single point with density of states (24 atoms, 72 k-points, 385-point k-mesh for the density of states): 1.8 min on 16 vCPUs (AMD EPYC)."]}}